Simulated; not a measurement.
{"formula": "ScVO4", "space_group": "I4_1/a", "property": "lattice thermal conductivity", "of": {"temperature_K": 300}, "method": {"name": "the phonons' Boltzmann equation with three-phonon, four-phonon and isotope scattering, and wave-like tunnelling between branches, on forces from r²SCAN", "program": "The DFT code, phono3py 4.13 and FourPhonon 1.3, with our own scripts for the force constants", "known_error": "In our test of r²SCAN near 300 K on 44 crystals that are bonded in three dimensions, it lay typically 13% above single crystals' measured values and 50% above polycrystals', and one in ten was off by a factor of 2."}, "notes": ["The crystal is taken as perfectly ordered, and any mixing of its elements on one kind of site, as in a solid solution, would usually lower the conductivity, and greatly if their masses differ widely.", "The conductivity is a mean over directions, for the perfect lattice as it is at 0 K, whether or not that survives to this temperature.", "The force constants were fitted to the forces in 118 randomly displaced supercells, with Born charges found by perturbation theory with r²SCAN.", "The strongest bonds set the cubic forces' share, which says little of a loosely held atom.", "The carriers' medians are weighted by the heat that each mode carries, and that of the free path needn't be the product of the other two. These medians follow whichever modes still carry the heat, so more scattering can raise them.", "Branches are counted from the lowest at each wavevector.", "The phonons' mesh has 810 wavevectors, and a listed mode's share of the heat is that of all its equivalent wavevectors together. The modes nearest Γ also stand for the longer waves that the mesh misses, so their shares, and those of the lowest frequencies, depend on the mesh.", "Tunnelling between branches is in the conductivity, and is left out of the shares of the heat and of the medians. Tunnelling isn't calculated again for any figure in grains, with one isotope or without four-phonon scattering.", "The grains' walls are taken to scatter every phonon.", "Wavevectors q are in the reciprocal axes of the conventional cell.", "The remaining notes are on the crystal's structure and ground state.", "In our tests on thirteen oxides of pentavalent V, the gap in r²SCAN was from 13% narrower than the measured one to 30% wider, and more often wider."], "structure": {"origin_choice": 2, "cell": {"a": 4.851, "c": 10.621}, "sites": [["Sc", "4a", 0, 0.25, 0.125], ["V", "4b", 0, 0.25, 0.625], ["O", "16f", 0.1617, 0.0111, 0.2928]], "relaxed_in": "r²SCAN", "starting_structure": "a calculated one from the Open Quantum Materials Database"}, "values": {"conductivity_W_per_m_K": 5.5, "conductivity_by_axis_W_per_m_K": {"a": 6.1, "b": 6.1, "c": 4.2}, "isotopically_pure_conductivity_W_per_m_K": 5.5, "conductivity_in_100_nm_grains_W_per_m_K": 4.7, "lattice_thermal_diffusivity_mm2_per_s": 1.9, "isochoric_heat_capacity_MJ_per_m3_K": 2.9, "heat_carriers": {"median_free_path_nm": 7.6, "median_speed_km_per_s": 3.5, "median_lifetime_ps": 2.0, "percent_of_heat_capacity_that_carries_half_the_heat": 2.4}, "frequency_below_which_heat_is_carried_cm-1": {"50%": 112, "90%": 304}, "percent_of_heat_by_frequency_cm-1": {"0 to 50": 17, "50 to 100": 28, "100 to 150": 18, "150 to 200": 14, "200 to 250": 8, "250 to 300": 4, "300 to 350": 3, "350 to 400": 2, "400 to 450": 1, "over 450": 4}, "percent_of_heat_by_branch": {"1": 21, "2": 24, "3": 20, "4": 4, "5": 3, "6": 3, "7 to 36": 25}, "modes_that_carry_the_most_heat": [{"branch": 3, "at": "q = (1/9, 0, 0)", "equivalent_wavevectors": 4, "frequency_cm-1": 65, "speed_km_per_s": 8.5, "lifetime_ps": 8.4, "percent_of_heat": 4.2}, {"branch": 3, "at": "q = (1/9, 0, 1/5)", "equivalent_wavevectors": 8, "frequency_cm-1": 75, "speed_km_per_s": 7.6, "lifetime_ps": 5.0, "percent_of_heat": 3.1}, {"branch": 1, "at": "q = (1/9, 0, 0)", "equivalent_wavevectors": 4, "frequency_cm-1": 21, "speed_km_per_s": 5.2, "lifetime_ps": 14, "percent_of_heat": 2.5}, {"branch": 2, "at": "q = (1/9, 0, 1/5)", "equivalent_wavevectors": 8, "frequency_cm-1": 42, "speed_km_per_s": 4.3, "lifetime_ps": 11, "percent_of_heat": 2.3}, {"branch": 2, "at": "q = (1/9, 1/9, 0)", "equivalent_wavevectors": 4, "frequency_cm-1": 46, "speed_km_per_s": 5.8, "lifetime_ps": 12, "percent_of_heat": 2.2}, {"branch": 1, "at": "q = (1/9, 0, 1/5)", "equivalent_wavevectors": 8, "frequency_cm-1": 30, "speed_km_per_s": 3.9, "lifetime_ps": 9.7, "percent_of_heat": 1.6}, {"branch": 3, "at": "q = (1/9, 1/9, 1/5)", "equivalent_wavevectors": 8, "frequency_cm-1": 92, "speed_km_per_s": 6.9, "lifetime_ps": 3.4, "percent_of_heat": 1.6}, {"branch": 2, "at": "q = (1/9, 1/9, 1/5)", "equivalent_wavevectors": 8, "frequency_cm-1": 54, "speed_km_per_s": 4.4, "lifetime_ps": 7.8, "percent_of_heat": 1.5}], "heat_capacity_weighted_anharmonic_linewidth_percent_of_frequency": 2.5, "cubic_forces_at_classical_thermal_displacements_percent_of_harmonic": 14, "four_phonon_percent_of_heat_carrying_phonons_scattering": 4, "tunnelling_percent_of_conductivity": 13}, "ground_state": {"method": "r²SCAN", "program": "dft", "energy_above_hull_meV_per_atom": 24, "magnetic_order": "none"}, "notes_on_the_results": {"notes": ["The conductivity would be 4% higher without four-phonon scattering, and 1% lower in the relaxation-time approximation.", "Our own correction for the longest sound waves, which phono3py's mesh samples poorly, gives 9% of the conductivity.", "A separate calculation of its harmonic spectrum, by frozen waves, found no imaginary mode at its own wavevectors.", "The remaining notes are on the crystal's structure and ground state.", "The crystal lies 24 meV per atom above another structure of this formula, a measured one (COD 4501809) in space group I4_1/amd."]}, "run_times": {"this_property": ["Drawing of randomly displaced supercells: 2 s on 4 vCPUs (Intel Xeon).", "r²SCAN single point, 34 runs (60 atoms): from 7 s (2×2×2 k-mesh) to 15 s (12 k-points) on 16 vCPUs (AMD EPYC), summing to 5.8 min.", "r²SCAN single point, 88 runs: from 6 s (36 atoms, 2×2×2 k-mesh) to 21 s (60 atoms, 6 k-points) on 4 vCPUs (AMD EPYC), summing to 19 min.", "r²SCAN DFPT permittivity and Born charges with their ground state (12 atoms, 128 k-points, 128-point k-mesh for the density and further k-points of its own for the field's response): 7 s on 16 vCPUs (AMD EPYC).", "phono3py and FourPhonon, phonon Boltzmann transport with three-phonon scattering and randomly sampled four-phonon processes, after a fit of force constants to given forces (12 atoms, 810 three-phonon q-points): 3.7 min on 16 vCPUs (AMD EPYC).", "Together these used 3.9 vCPU-hours."]}}